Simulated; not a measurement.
{"what": "The least recoil energy that knocks Cl off a surface, as in sputtering and in the ion step of plasma atomic layer etching", "surface": "bare Si(100), with buckled dimers (p(2×2)), then modified (added HCl: 8 in the cell, or 6.8 per nm²)", "kick": "It's given to the Cl atom, along the outward normal.", "series": "Other records change the material, its ending, the modifier, its coverage, the kicked atoms or the angle.", "method": "Born–Oppenheimer molecular dynamics in plane-wave PAW DFT, with r²SCAN in VASP, a cutoff of 400 eV and no dipole correction. It has a shifted 2×2 mesh, Gaussian smearing of 0.08 eV, whose free energy it follows, and the PAW files Cl, H and Si.", "search": "The kicked atoms are given one common velocity, and the rest start still, at 0 K. Velocity Verlet moves them on VASP's forces, with no thermostat and a time step that keeps each move under about 0.1 Å. As bonds stretch, the electrons are solved again from spin-polarised starts, and a lower state is taken. A trial near the threshold then goes back to about where that state became the lower. The energy that it still gains is added to the outward motion of the kicked atoms and their ligands. A trial ends once the leading atom has turned back, or has come clear, with whatever it carries, by 2.5 Å more than the covalent radii's sum and at least 4 Å, or by 0.8 Å less once it's over the whole slab and pulled by under 0.2 eV/Å. One that does neither in 1.6 ps or 700 steps, or that nears the slab's next image, counts as not leaving. One that is clear counts as leaving if it has energy to spare. That is its kinetic energy along the normal, less the binding that remains and the numerical drift of the total energy, of which a hot molecule, or one with atoms that weren't kicked, is charged only its rise's share. The binding comes from the slab and the fragment calculated apart, each neutral and as it stands. Kicks are tried until one that takes it off and one that doesn't lie within 6%. That assumes that a stronger kick never does less, which can fail where the atom runs into others or can take them with it. Where that seemed likely, a weaker kick was tried too.", "limits": "This is one site and one direction, and counts only the first flight. What leaves is taken to be neutral, and the electrons stay in their lowest state that was found. Their total spin is free to change, which a real flight may be too quick for, and would then cost more. There are no vibrations, which would spread the threshold, and no spin–orbit coupling, which would lower it for a heavy open-shell atom. It isn't the ion energy at which sputtering begins, since an ion passes on only part of its energy, and that has to be turned outwards.", "check_against_measurements": "Three thresholds in r²SCAN were checked against electron-beam damage. A threshold's largest part is the energy to free an atom, which was checked by 24 elements' cohesive energies, without zero-point or spin–orbit terms. In r²SCAN those are a mean of 0.36 eV (6%) off, and the differences between elements 0.51 eV (25%), of which 94% have the right sign. The three thresholds meet the marks that were set beforehand, but those differences miss theirs, of 20%, so a comparison between elemental solids is rough. Its bonds to other elements weren't checked.", "slab": "Cl₈H₂₄Si₅₆, over 118 Å². The slab was cut from the bulk crystal, with 7 atomic layers and an H-capped back. The lowest 2 layers and their H are held. Of the surface before its modification: The p(2×2) buckling stands in for the real face's closely related c(4×2). The modified layer is the lowest, in r²SCAN+rVV10 in our DFT code, of those that learned potentials proposed after 17,415 trial structures. A plasma leaves a layer that is less ordered, and often thicker. Its lattice is r²SCAN+rVV10's, from our DFT code. Its free atoms were relaxed in r²SCAN in VASP, to a largest force of 0.03 eV/Å.", "threshold_in_r²SCAN": {"eV": 4.69, "between_eV": [4.572, 4.811], "found": "as the middle of those two kicks, to within 2.5%", "the_Cl_leaves_just_above_it_as": "Cl₃Si"}, "the_kicked_atoms": {"about": "In r²SCAN, before the kick. Bonds are judged by distance, up to 1.25 times the covalent radii's sum, but none is counted between a compound's cations, and only one for an H on a non-metal. Bader's charges scatter by about 0.1 e between like atoms, and divide a bond between the host's own atoms unreliably.", "kicked_mass_Da": 35.5, "depth_of_the_Cl_under_the_highest_atom_Å": 0.0, "bonds_to_the_rest_Å": {"Cl–Si": [2.04]}, "Bader_charges_e": {"the_kicked_Cl": -0.73, "mean_of_the_atoms_that_hold_it": {"Si": 1.89}}, "the_slab's_gap_on_these_k_points_eV": 1.85}, "frozen_removal_energy": {"about": "The energy to take the kicked atoms far away with every atom frozen, theirs and the slab's, as single points on the r²SCAN structure. The slab and the free atoms are each neutral, and each the lowest that a few starting spins led to. The other methods start from r²SCAN's electronic states, and only rVV10 has long-range dispersion. Nothing relaxes, so it's more than a desorption energy.", "eV": {"r²SCAN": 4.43, "r²SCAN+rVV10": 4.53, "PBEsol": 4.69, "RPBE": 4.13, "HSE06": 4.42}, "the_methods": "agree that it costs energy", "spread_eV": 0.56, "spread_%_of_r²SCAN's": 12.6, "moments_in_r²SCAN_μB": {"free Cl": 1, "the slab that is left": 1.0}}, "trials_in_r²SCAN": [{"kick_eV": 3.886, "outcome": "the Cl turned back", "after_fs": 134, "steps_calculated": 62, "highest_rise_Å": 2.17, "drift_of_the_total_energy_%_of_the_kick": 0.5}, {"kick_eV": 4.344, "outcome": "the Cl turned back", "after_fs": 142, "steps_calculated": 66, "highest_rise_Å": 2.32, "gained_by_changes_of_spin_state_eV": 0.01, "drift_of_the_total_energy_%_of_the_kick": 0.5}, {"kick_eV": 4.572, "outcome": "the Cl turned back", "after_fs": 155, "steps_calculated": 72, "highest_rise_Å": 2.42, "gained_by_changes_of_spin_state_eV": 0.04, "drift_of_the_total_energy_%_of_the_kick": 0.2}, {"kick_eV": 4.811, "outcome": "Cl₃Si leaves", "after_fs": 493, "steps_calculated": 232, "highest_rise_Å": 3.45, "kinetic_energy_along_the_normal_eV": 0.11, "binding_that_remains_eV": 0.05, "spare_eV": 0.06, "gained_by_changes_of_spin_state_eV": 0.02, "drift_of_the_total_energy_%_of_the_kick": 0.9}, {"kick_eV": 5.329, "outcome": "Cl₃Si leaves", "after_fs": 307, "steps_calculated": 146, "highest_rise_Å": 3.21, "kinetic_energy_along_the_normal_eV": 0.36, "binding_that_remains_eV": 0.03, "spare_eV": 0.33, "gained_by_changes_of_spin_state_eV": 0.03, "drift_of_the_total_energy_%_of_the_kick": 0.0}, {"kick_eV": 6.163, "outcome": "Cl₃Si leaves", "after_fs": 264, "steps_calculated": 130, "highest_rise_Å": 3.32, "kinetic_energy_along_the_normal_eV": 0.54, "binding_that_remains_eV": 0.06, "spare_eV": 0.46, "gained_by_changes_of_spin_state_eV": 0.03, "drift_of_the_total_energy_%_of_the_kick": 1.2}, {"kick_eV": 6.502, "outcome": "Cl₃Si leaves", "after_fs": 261, "steps_calculated": 133, "highest_rise_Å": 3.4, "kinetic_energy_along_the_normal_eV": 0.56, "binding_that_remains_eV": 0.08, "spare_eV": 0.46, "gained_by_changes_of_spin_state_eV": 0.03, "drift_of_the_total_energy_%_of_the_kick": 1.4}], "the_slowest_flight_that_left": {"about": "In r²SCAN, after the kick of 4.811 eV. The rise, the kinetic energy and the pull are along the normal, for the centre of mass of the kicked atoms with any ligands that hung on them, less any that have broken away. Their moment is that within the PAW spheres, which hold only part of it.", "columns": ["fs", "rise_Å", "kinetic_energy_eV", "the_cell's_potential_energy_eV", "pull_back_eV_per_Å", "moment_μB"], "rows": [[10.19, 0.51, 4.25, 0.51, 1.93, 0.0], [22.07, 1.04, 3.05, 1.35, 2.47, 0.0], [35.23, 1.52, 1.83, 2.02, 2.61, 0.0], [57.23, 2.03, 0.43, 2.71, 2.76, 0.0], [116.63, 2.51, 0.13, 3.34, 1.38, 0.06], [233.23, 3.01, 0.07, 3.37, -0.05, 0.08]], "hardest_pull_eV_per_Å": 2.76, "at_a_rise_of_Å": 1.96, "as_Cl₃Si_comes_clear": {"angle_from_the_normal_deg": 40, "kinetic_energy_of_its_sideways_motion_eV": 0.08, "kinetic_energy_of_its_rotation_and_vibration_eV": 0.75, "kinetic_energy_of_the_slab_eV": 0.33, "largest_move_of_an_atom_of_the_slab_Å": 0.47}}, "least_energy_of_a_particle_that_could_give_the_kick": {"about": "By the kinematics of one elastic head-on collision, from the r²SCAN threshold. They hold only for one direct hit from behind the atom, as by an electron that has crossed a thin foil, and aren't thresholds for a plasma's ions.", "an_ion_eV": {"He": 12.9, "Ne": 5.07, "Ar": 4.71, "Kr": 5.61, "Xe": 7.01}, "an_electron_keV": 70.9}, "tests_of_the_method": {"The frozen removal energy in r²SCAN on a Γ-centred 3×3 mesh": {"eV": 4.43, "difference_eV": 0.0, "difference_%": 0.0}}, "structure": {"about": "In Å, with atoms counted from 0.", "cell": [[10.872, 0.0, 0.0], [0.0, 10.872, 0.0], [0.0, 0.0, 26.2]], "symbols": ["Si", "Si", "Si", "Si", "Si", "Si", "Si", "Si", "Si", "Si", "Si", "Si", "Si", "Si", "Si", "Si", "H", "H", "H", "H", "H", "H", "H", "H", "H", "H", "H", "H", "H", "H", "H", "H", "Si", "Si", "Si", "Si", "Si", "Si", "Si", "Si", "Si", "Si", "Si", "Si", "Si", "Si", "Si", "Si", "Si", "Si", "Si", "Si", "H", "Cl", "H", "Cl", "H", "Cl", "H", "Cl", "Si", "Si", "Si", "Si", "Si", "Si", "Si", "Si", "Si", "Si", "Si", "Si", "Si", "Si", "Si", "Si", "Si", "Si", "Si", "Si", "H", "Cl", "H", "Cl", "H", "Cl", "H", "Cl"], "positions": [[5.436, 5.436, 2.928], [8.154, 8.154, 2.928], [5.436, 0.0, 2.928], [8.154, 2.718, 2.928], [0.0, 5.436, 2.928], [2.718, 8.154, 2.928], [0.0, 0.0, 2.928], [2.718, 2.718, 2.928], [9.513, 6.795, 4.287], [1.359, 9.513, 4.287], [9.513, 1.359, 4.287], [1.359, 4.077, 4.287], [4.077, 6.795, 4.287], [6.795, 9.513, 4.287], [4.077, 1.359, 4.287], [6.795, 4.077, 4.287], [4.622, 4.638, 2.007], [6.25, 6.233, 2.007], [7.356, 7.339, 2.007], [8.951, 8.968, 2.007], [4.644, 10.056, 2.0], [6.227, 0.815, 2.0], [7.338, 1.927, 2.0], [8.969, 3.509, 2.0], [0.791, 6.251, 2.0], [10.08, 4.62, 2.0], [3.533, 8.945, 2.0], [1.903, 7.362, 2.0], [0.814, 0.798, 2.007], [10.057, 10.074, 2.007], [1.92, 1.904, 2.007], [3.515, 3.532, 2.007], [8.175, 5.414, 5.642], [0.004, 8.15, 5.638], [8.159, -0.004, 5.649], [10.842, 2.748, 5.642], [1.359, 6.799, 7.004], [4.072, 9.516, 7.085], [1.355, 1.363, 6.909], [4.087, 4.068, 6.999], [0.023, 5.484, 8.422], [2.674, 8.131, 8.43], [0.041, 0.036, 8.292], [2.681, 2.68, 8.289], [4.06, 6.698, 9.695], [6.875, 9.524, 9.689], [4.034, 1.416, 9.732], [6.732, 4.116, 9.738], [3.22, 4.919, 10.931], [7.634, 5.996, 13.187], [2.856, -0.141, 11.053], [4.932, 3.211, 10.959], [4.845, 7.479, 10.672], [9.303, 6.571, 14.215], [3.874, -1.161, 11.451], [6.303, 7.538, 13.23], [6.066, 8.724, 10.627], [6.808, 4.428, 14.199], [5.298, 2.832, 12.341], [2.671, 5.517, 12.836], [13.611, -0.022, 5.642], [5.44, 2.715, 5.638], [13.594, -5.44, 5.649], [16.278, -2.688, 5.642], [6.795, 1.363, 7.004], [9.508, 4.081, 7.085], [6.791, -4.073, 6.909], [9.523, -1.368, 6.999], [5.458, 0.048, 8.422], [8.109, 2.695, 8.429], [5.476, -5.399, 8.292], [8.117, -2.756, 8.29], [9.496, 1.263, 9.694], [12.311, 4.087, 9.689], [9.47, -4.019, 9.733], [12.168, -1.32, 9.739], [8.655, -0.516, 10.931], [13.066, 0.56, 13.187], [8.293, -5.578, 11.053], [10.367, -2.224, 10.96], [10.28, 2.045, 10.671], [14.73, 1.148, 14.214], [9.31, -6.599, 11.449], [11.724, 2.092, 13.231], [11.503, 3.288, 10.628], [12.253, -1.015, 14.2], [10.732, -2.603, 12.343], [8.106, 0.084, 12.834]], "held_atoms": [0, 1, 2, 3, 4, 5, 6, 7, 8, 9, 10, 11, 12, 13, 14, 15, 16, 17, 18, 19, 20, 21, 22, 23, 24, 25, 26, 27, 28, 29, 30, 31], "kicked_atoms": [53], "direction_of_the_kick": [0, 0, 1], "moves_of_over_0.2_Å_by_the_end_of_the_trial_at_4.811_eV": {"Si 49": [-1.4, -0.73, 3.69], "Cl 53": [-5.01, -0.9, 3.36], "Cl 55": [1.42, -0.96, 3.5], "Cl 57": [-0.13, -0.26, 1.01], "Cl 81": [0.1, -0.09, -0.18], "H 82": [-0.31, 0.14, 0.32], "Cl 87": [-0.15, -0.13, 0.09]}}, "run_times": ["r²SCAN relaxation in VASP (88 atoms): 263 s on 32 vCPUs (Intel Xeon).", "single point in VASP (r²SCAN), 8 runs (84 to 88 atoms): 105 to 428 s each on 32 vCPUs (AMD EPYC, Intel Xeon).", "single points of a free atom or molecule in VASP, in several spin states (r²SCAN), 5 runs (1 to 4 atoms): 31 to 70 s each on 16 vCPUs (AMD EPYC, Intel Xeon).", "a leg of a r²SCAN trajectory in VASP, 22 runs (88 atoms): 998 to 5,438 s each on 32 vCPUs (AMD EPYC, Intel Xeon).", "single points in VASP (r²SCAN, r²SCAN+rVV10, PBEsol, RPBE), 2 runs (87 to 88 atoms): 157 to 244 s each on 32 vCPUs (AMD EPYC).", "single points of a free atom or molecule in VASP, in several spin states (r²SCAN, r²SCAN+rVV10, PBEsol, RPBE) (1 atoms): 41 s on 16 vCPUs (AMD EPYC).", "r²SCAN single point in VASP, with Bader's charges by critic2 (88 atoms): 147 s on 32 vCPUs (AMD EPYC).", "single points in VASP (r²SCAN, HSE06), 2 runs (87 to 88 atoms): 1,016 to 1,444 s each on 32 vCPUs (Intel Xeon).", "single points of a free atom or molecule in VASP, in several spin states (r²SCAN, HSE06) (1 atoms): 42 s on 16 vCPUs (Intel Xeon)."]}